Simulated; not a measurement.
{"formula": "Be(H2PO2)2", "space_group": "P4_12_12", "property": "point defect", "of": {"defect": "O vacancy", "site": ["O", "8b", 0.0617, 0.7113, 0.9715]}, "method": {"name": "HSE06 supercell at one k-point, with the atoms held where r²SCAN+rVV10 left them after a search in PBEsol, and corrected for its size", "program": "VASP 6.6.1, with our DFT code for the band gap and the permittivities, and pydefect 0.10.1 for the correction", "known_error": "Seven anion vacancies' levels were 0.5 eV from measured ones on average."}, "notes": ["Charges from +2 to −2 were calculated, in a supercell of 176 atoms whose images lie 10.0 Å apart. There, at one mean-value k-point, away from Γ, VASP relaxed 15 defect structures with PBEsol, and then, with r²SCAN+rVV10, the best at each charge that the defect held. A relaxation stops, often at its first step in the second functional, once it is predicted to gain under 4 meV more in the first or 8 meV in the second, and that gain is counted. One that runs out of steps may have up to 50 meV left. The size correction (after Kumagai and Oba) uses a static permittivity of 3.9 to 4.2 by axis. Of two sites it is on the one that is lowest at a charge of +2, by 0.04 eV in PBEsol. Its other charges were started only there, and on another site its levels may differ.", "Only the nearest neighbours are listed, so longer bonds may be left out.", "The remaining notes are on the crystal's structure and ground state.", "The gap in r²SCAN+rVV10 is typically 20 to 30% too narrow, by our tests."], "caution": "Some of these results are doubtful; see the notes after them.", "structure": {"cell": {"a": 4.998, "c": 19.024}, "sites": [["Be", "4a", 0.01, 0.01, 0], ["H", "8b", 0.0075, 0.1623, 0.1851], ["H", "8b", 0.018, 0.4378, 0.3543], ["P", "8b", 0.0036, 0.4411, 0.1752], ["O", "8b", 0.0565, 0.2197, 0.9362], ["O", "8b", 0.0617, 0.7113, 0.9715]], "relaxed_in": "r²SCAN+rVV10", "starting_structure": "a measured one from the Crystallography Open Database"}, "values": {"host_band_gap_eV": 7.52, "stable_charges": null, "transition_levels": [{"charges": "+2/0", "above_valence_band_eV": 2.63, "below_conduction_band_eV": 4.89}, {"charges": "0/-2", "above_valence_band_eV": null, "below_conduction_band_eV": null}]}, "ground_state": {"method": "r²SCAN+rVV10", "program": "our DFT code", "energy_above_hull_meV_per_atom": 32, "magnetic_order": "none"}, "notes_on_the_results": {"notes": ["VASP then ran HSE06 on five of the defect's structures and on the perfect cell, with the atoms held. Those are the states that were stable in r²SCAN or might become so, and the hybrid hasn't tested any other charge. The valence-band top is the perfect cell's highest level, moved by r²SCAN's step from its k-point to the true top, and the gap of 7.5 eV is HSE06's by our DFT code.", "The study in r²SCAN has these doubts. At a charge of −2, but for the move of the conduction-band bottom to HSE06's, electrons are bound hardly more deeply than in the perfect crystal, if at all, and may lie on the host. So that charge isn't counted. Whether a charge more negative than 0 is stable isn't known, since that turns on an energy that this method can't give. The hybrid ran only on its structures, so a level beside a charge of −2 isn't settled here either.", "As the Fermi level rises through the gap, the defect's charge seems to go from +2 to 0, then −2. (+2/0) lies 2.63 eV above the valence-band top and 4.89 eV below the conduction-band bottom. It takes more than one electron at once (negative U), and there the charge +1 lies 0.75 eV higher. (0/−2) isn't settled, and came out 6.74 eV above the valence-band top and 0.78 eV below the conduction-band bottom. It takes more than one electron at once (negative U), and there the charge −1 lies 0.30 eV higher.", "Counting from the valence-band top, the study from r²SCAN+rVV10's energies, in the same gap, has (+2/0) at 2.55 eV; (0/−2) at 6.63 eV. Not all of that study's levels are settled.", "At a charge of +2, one H atom nearby moves 1.1 Å, and then has 1 P at 1.39 Å, while 3 other H atoms move 0.6 to 0.9 Å. At a charge of 0, its nearest P (at first 1.51 Å away) moves about 0.5 Å inwards, and its nearest Be (at first 1.61 Å away) moves about 0.05 Å outwards. At a charge of −2, one H atom nearby moves 2.1 Å towards the site, and then has 1 P at 1.50 Å, while one other H atom moves 1.1 Å.", "At a charge of +1 at least one starting structure didn't settle, or rearranged the whole cell, and is left out.", "HSE06 often makes so wide a gap too narrow, by a few tenths of an eV or, in the widest, by over 2 eV, so levels may lie further from one edge or both than is given, and one just inside the true gap may be missed.", "The remaining notes are on the crystal's structure and ground state.", "Its volume ends 6% smaller than in the measured structure from which it began. The calculation leaves out thermal and zero-point expansion."]}, "run_times": {"this_property": ["Our DFT code, r²SCAN single point (44 atoms, 32 k-points): 18 s on 4 vCPUs (AMD EPYC).", "Our DFT code, r²SCAN single point (44 atoms, 98 k-points): 16 s on 16 vCPUs (AMD EPYC).", "Our DFT code, r²SCAN single point with band energies (44 atoms, 32 k-points, bands at 26 k-points): 21 s on 16 vCPUs (AMD EPYC).", "Our DFT code, r²SCAN single point with band energies (44 atoms, 32 k-points, bands at 3 k-points): 21 s on 4 vCPUs (AMD EPYC).", "Our DFT code, HSE06 single point (44 atoms, 16 k-points): 65 s on 16 vCPUs (Intel Xeon).", "Our DFT code, r²SCAN single point with band energies (44 atoms, 36 k-points, bands at 4 k-points): 23 s on 4 vCPUs (Intel Xeon).", "Our DFT code, r²SCAN DFPT Γ-point phonons, permittivity and Born charges with their ground state (44 atoms, 32 k-points, further k-points of its own for the field's response): 2.6 min on 16 vCPUs (Intel Xeon).", "pydefect, finite-size charge corrections, 19 runs: 2 to 4 s each on 4 vCPUs, summing to 49 s.", "Its runs, timed or not, include those on the perfect crystal, and the semilocal search for the defect's structures."]}}